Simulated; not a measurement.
{"formula": "LiCa2NpO6", "space_group": "R3", "property": "spin–orbit splittings at the band edges", "method": {"name": "r²SCAN with spin–orbit coupling", "program": "dft", "known_error": "In our tests on 11 semiconductors with no atom heavier than tellurium, r²SCAN's split-off energies were typically 5% under the measured ones (in Carrier and Wei, arXiv:cond-mat/0403409), while its gaps are usually too narrow, and its spin splittings have had only one test against measurement (Sakano et al., arXiv:1205.3005)."}, "notes": ["The bands, and so the gap, were made self-consistent with spin–orbit coupling, with no atom moved.", "Coordinates of k are in the reciprocal axes of the conventional cell.", "The remaining notes are on the crystal's structure and ground state.", "Where empty 5f levels set the gap, that in r²SCAN can be far narrower than a hybrid functional's, and we haven't tested it against measurement.", "With spin–orbit coupling a gap in r²SCAN is usually too narrow, so it needn't be nearer the real one than the gap without."], "caution": "Some of these results are doubtful; see the notes after them.", "structure": {"cell": {"a": 5.679, "c": 14.103}, "sites": [["Li", "3a", 0, 0, 0], ["Ca", "3a", 0, 0, 0.2245], ["Ca", "3a", 0, 0, 0.7351], ["Np", "3a", 0, 0, 0.5102], ["O", "9b", 0.0304, 0.6194, 0.2628], ["O", "9b", 0.0688, 0.337, 0.1029]], "relaxed_in": "r²SCAN", "starting_structure": "a calculated one from the Alexandria database"}, "values": {"r²SCAN_gap_without_the_coupling_eV": 1.36, "r²SCAN_gap_with_the_coupling_eV": 1.08, "valence_top_at": "near k = (0, 0, 1.37)", "conduction_bottom_at": "near k = (0.08, 0.38, 0.33)", "valence_spin_splitting_meV": 30, "valence_spin_splitting_coefficient_α_eV_Å": 0.27, "conduction_spin_splitting_meV": 32}, "ground_state": {"method": "r²SCAN", "program": "dft", "energy_above_hull_meV_per_atom": 81, "magnetic_order": "none"}, "notes_on_the_results": {"notes": ["r²SCAN's gap with the coupling, 1.08 eV, is well under HSE06's with spin–orbit coupling, 2.82, which can make the spin splittings many times too large.", "Without the coupling, neither edge is a threefold level that lies clear of the other bands, so no split-off energy is given.", "Spins at the valence edge: the band's two branches lie 30 meV apart. The edge lies 0.056 Å⁻¹ from the zone-boundary point k = (0, 0, 1.5), where time reversal makes them meet, and 7.6 meV higher than the band there. Near that point they part by 2αk, with a linear coefficient α of 0.27 eV Å along [0 0 1] and next to nothing across it. The spins keep mostly to one axis, along [0 0 1]. Their component along it makes up 100% of their squared length, with each direction of k weighted by its splitting squared. Rashba's pattern makes up 0% of the spins' squared length, with the same weights.", "Spins at the conduction edge: the band's two branches lie 32 meV apart. The edge is a valley away from the k-points at which time reversal makes them meet, so it has no linear coefficient. Of such points the band comes nearest to the edge at the zone-boundary point k = (0, 0.5, 1), 14 meV higher, near which its branches part by 2αk, with α of 0.07 eV Å along [2 −1 −2], under 0.05 roughly along [3 −1 1], and next to nothing at right angles to both."]}, "run_times": {"this_property": ["r²SCAN+SOC single point with band energies (10 atoms, 4×4×4 k-mesh, with a search for the band edges over many further k-points): 1.9 min on 16 vCPUs (Intel Xeon)."]}}